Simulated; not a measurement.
{"formula": "CoIr2Zn", "space_group": "R3m", "property": "magnetic moments under pressure", "method": {"name": "r²SCAN, from cells of slightly less and more volume with the shape and atoms relaxed, at 0 K", "program": "dft", "known_error": "In our tests of r²SCAN on three strongly magnetic metals, the net moment's fall with pressure was within 12% of the measured one in two of them, but three times too small in YFe₂, and in 29 crystals whose d ln m/d ln V was 1 or more, another meta-GGA found no magnetic order in half, and typically differed by a factor of two in the rest."}, "notes": ["The values leave out spin–orbit coupling.", "The remaining notes are on the crystal's structure and ground state.", "r²SCAN puts the magnetic metals Cr, Fe and Co too low in energy beside many of their compounds, so one that has been made can seem unstable, most of all where that element is among its competing phases.", "r²SCAN can give a metal moments that are too large, or that the real one lacks, and can choose the wrong order."], "structure": {"cell": {"a": 2.709, "c": 25.184}, "sites": [["Co", "3a", 0, 0, 0], ["Ir", "3a", 0, 0, 0.4146], ["Ir", "3a", 0, 0, 0.5852], ["Zn", "3a", 0, 0, 0.1667]], "relaxed_in": "r²SCAN", "starting_structure": "a calculated one from the Alexandria database"}, "values": {"log_moment_slope_with_log_volume": 0.76, "hydrostatic_bulk_modulus_GPa": 254}, "ground_state": {"method": "r²SCAN", "program": "dft", "energy_above_hull_meV_per_atom": 36, "magnetic_order": "ferromagnetic"}, "notes_on_the_results": {"notes": ["With 2% less and more volume (steps of 0.02 in ln V), and the shape and atoms relaxed, in the same magnetic order, the pressure changes by +5.35 and −4.83 GPa, which is a bulk modulus of 254 GPa. Each 1% of volume changes a by 0.33% and c by 0.34%.", "The integral of the spin density's size, which is 0.80 μB per atom, changes by −1.53% when squeezed and by +1.53% when stretched, so d ln m/d ln V is 0.76. The net moment changes by −0.042 and +0.044 μB per formula unit."]}, "run_times": {"this_property": ["r²SCAN relaxation in a fixed cell, 5 runs (4 atoms, 4,563 k-points, spin-polarised): from 25 s to 34 s (both of those: 1 step) on 16 vCPUs (Intel Xeon), summing to 2.6 min."]}}